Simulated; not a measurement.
{"material": "amorphous La₀.₈Al₀.₂O₁.₅ on Ge", "family": "amorphous insulators on silicon, germanium and other cubic channels", "design": {"channel": "Ge", "host": "La", "guest": "Al", "share": 0.2, "nitrogen": 0}, "what": "one periodic stack of amorphous La₀.₈Al₀.₂O₁.₅ and Ge(001), with two interfaces", "formula": "Al9La37Ge88O85", "method": "A stack is periodic, with two abrupt interfaces on Ge(001), and has no native oxide, interlayer, hydrogen or fixed charge. The insulator has just enough extra anions to take the electrons of the faces' cut bonds. The insulator was melted and quenched between the faces by the learned potential PET-MAD, with every mass set to 25 u, under restraints that keep the channel whole, its back bonds free of anions, the anions apart and the film unpolarised. Then r²SCAN relaxed it for up to about eight steps at one k-point, with the channel's inner planes held, and lined up the two sides by the potentials at their atoms. The insulator's edges are medians over 6 cells of the glass alone, which PET-MAD quenched and r²SCAN relaxed. They are from PBE0 with 1/ε∞ of exact exchange, in one snapshot of PET-MAD's zero-point and 300 K vibrations. The channel's edges are HSE06's at r²SCAN's lattice, with the valence edge raised as spin–orbit coupling raises r²SCAN's. The code is our DFT code, but for the channel's lattice and spin–orbit shift and the glass's ε∞, which are VASP's.", "check_against_measurements": {"summary": "This method failed its check, against internal photoemission from one group on 12 channels and photoemission from seven groups on silicon. Between channels, a change in the insulator's conduction edge over the channel's valence edge was 0.68 eV off (root mean square), where 0.5 was allowed and predicting no change gives 0.70. A change of insulator was 0.69 eV off for electrons, against 0.64, and 0.87 for holes, against 0.92. Without silica, both were about twice as far off as predicting no change. Against internal photoemission, the conduction edges of insulators other than silica lay 0.5 eV too low on silicon, on average, and 0.5 eV too high on germanium. Barriers for holes were 0.7 eV too high on average, and Al₂O₃'s and HfO₂'s on silicon 0.9 to 2.3 eV too high. Nine of the alloy channels weren't compared, SiGe among them. The channel's gap, which the barrier for electrons subtracts, is unchecked, as are the density, the permittivity and the bonds.", "properties": {}}, "caveats": ["The potential feels no long-range field, and it sets where the ions near the interface end up, and so the interface's dipole. Melting eight pairs again in r²SCAN moved their mean barriers by up to 0.7 eV, and the standard errors leave that out.", "A stack has a gap if r²SCAN gives it over 0.3 eV at its one k-point. The others are averaged in, and the mean is unsound if they are the majority.", "By our own rule, a cell is partly crystallised if its cations' strongest Bragg peak is over half a perfect crystal's. Glassy ones have 0.15 to 0.4 of it, and some lie between.", "The hybrid's gaps of these glasses can miss those of real films by about 2 eV either way. Silica's is 9.9 eV against a measured 8.9 (Afanas'ev and Stesmans, 2000)."], "against_photoemission": "This very pair wasn't compared. In the check's Hf₂La₂O₇ on Ge, the insulator's conduction edge over the channel's valence edge is 0.71 eV above one group's measured value, and the barrier for holes is 0.65 eV below what follows from that group's gap of the insulator. This design may miss by another amount.", "this_stack": {"electron_barrier_ev": 2.29, "hole_barrier_ev": 2.579, "r2scan_gap_at_one_k_point_ev": 0.895}, "mean_of_all_stacks": {"electron_barrier_ev": 2.79, "hole_barrier_ev": 2.079, "percent_with_a_gap": 70.0}, "partly_crystallised": false, "strongest_bragg_peak_of_the_cations": 0.261, "mean_atom_of_the_channel_faces": {"bonds_to_insulator_anions": 2.125, "bonds_to_insulator_cations": 0.0, "bonds_along_the_face": 0.0, "share_with_under_four_bonds": 0.0}, "largest_force_left_ev_angstrom": 0.528, "quench_ps": 13.8, "structure_from_learned_potential": {"lattice_angstrom": [[11.361, 0.0, 0.0], [0.0, 11.361, 0.0], [0.0, 0.0, 32.394]], "sites_fractional": [["Ge", 0.9677, 0.991, 0.4425], ["Ge", 0.2654, 0.254, 0.445], ["Ge", 0.0146, 0.5189, 0.4378], ["Ge", 0.2254, 0.7219, 0.4413], ["Ge", 0.5156, 0.015, 0.4321], ["Ge", 0.7227, 0.2422, 0.4393], ["Ge", 0.4634, 0.4776, 0.4471], ["Ge", 0.7609, 0.7619, 0.4326], ["Ge", 0.1299, 0.3721, 0.3991], ["Ge", 0.3704, 0.1295, 0.3947], ["Ge", 0.1215, 0.8787, 0.4007], ["Ge", 0.3656, 0.6148, 0.3971], ["Ge", 0.6115, 0.3831, 0.3977], ["Ge", 0.8684, 0.1313, 0.3962], ["Ge", 0.6229, 0.8732, 0.3903], ["Ge", 0.8789, 0.6236, 0.3921], ["Ge", 0.0015, 0.2519, 0.3535], ["Ge", 0.2465, 0.9984, 0.3533], ["Ge", 0.003, 0.7555, 0.3516], ["Ge", 0.2468, 0.4939, 0.3513], ["Ge", 0.4987, 0.2524, 0.3514], ["Ge", 0.751, 0.0023, 0.3501], ["Ge", 0.4929, 0.7424, 0.3519], ["Ge", 0.7461, 0.498, 0.3521], ["Ge", 0.125, 0.125, 0.3069], ["Ge", 0.375, 0.375, 0.3069], ["Ge", 0.125, 0.625, 0.3069], ["Ge", 0.375, 0.875, 0.3069], ["Ge", 0.625, 0.125, 0.3069], ["Ge", 0.875, 0.375, 0.3069], ["Ge", 0.625, 0.625, 0.3069], ["Ge", 0.875, 0.875, 0.3069], ["Ge", 0.0, 0.0, 0.263], ["Ge", 0.25, 0.25, 0.263], ["Ge", 0.0, 0.5, 0.263], ["Ge", 0.25, 0.75, 0.263], ["Ge", 0.5, 0.0, 0.263], ["Ge", 0.75, 0.25, 0.263], ["Ge", 0.5, 0.5, 0.263], ["Ge", 0.75, 0.75, 0.263], ["Ge", 0.125, 0.375, 0.2192], ["Ge", 0.375, 0.125, 0.2192], ["Ge", 0.125, 0.875, 0.2192], ["Ge", 0.375, 0.625, 0.2192], ["Ge", 0.625, 0.375, 0.2192], ["Ge", 0.875, 0.125, 0.2192], ["Ge", 0.625, 0.875, 0.2192], ["Ge", 0.875, 0.625, 0.2192], ["Ge", 0.0, 0.25, 0.1754], ["Ge", 0.25, 0.0, 0.1754], ["Ge", 0.0, 0.75, 0.1754], ["Ge", 0.25, 0.5, 0.1754], ["Ge", 0.5, 0.25, 0.1754], ["Ge", 0.75, 0.0, 0.1754], ["Ge", 0.5, 0.75, 0.1754], ["Ge", 0.75, 0.5, 0.1754], ["Ge", 0.125, 0.125, 0.1315], ["Ge", 0.375, 0.375, 0.1315], ["Ge", 0.125, 0.625, 0.1315], ["Ge", 0.375, 0.875, 0.1315], ["Ge", 0.625, 0.125, 0.1315], ["Ge", 0.875, 0.375, 0.1315], ["Ge", 0.625, 0.625, 0.1315], ["Ge", 0.875, 0.875, 0.1315], ["Ge", 0.0051, 0.0033, 0.0868], ["Ge", 0.2604, 0.2398, 0.0863], ["Ge", 0.0048, 0.5, 0.0868], ["Ge", 0.2594, 0.7403, 0.0883], ["Ge", 0.5118, 0.9935, 0.0845], ["Ge", 0.7469, 0.2521, 0.0875], ["Ge", 0.5082, 0.4952, 0.0876], ["Ge", 0.7505, 0.7501, 0.0849], ["Ge", 0.141, 0.3777, 0.0457], ["Ge", 0.3991, 0.1239, 0.0381], ["Ge", 0.1374, 0.8708, 0.0477], ["Ge", 0.4077, 0.6403, 0.0436], ["Ge", 0.6628, 0.4065, 0.0431], ["Ge", 0.8811, 0.137, 0.0437], ["Ge", 0.6406, 0.8756, 0.0353], ["Ge", 0.8909, 0.6372, 0.0425], ["Ge", 0.9877, 0.2916, 0.0011], ["Ge", 0.284, 0.9588, 0.0027], ["Ge", 0.0072, 0.7778, 0.9975], ["Ge", 0.2914, 0.4914, 0.0069], ["Ge", 0.5291, 0.2882, 0.9986], ["Ge", 0.8034, 0.9898, 0.9955], ["Ge", 0.514, 0.767, 0.9808], ["Ge", 0.82, 0.5392, 0.9807], ["O", 0.4014, 0.7312, 0.5689], ["O", 0.5108, 0.6144, 0.6412], ["O", 0.3039, 0.7514, 0.4871], ["O", 0.3765, 0.8526, 0.9752], ["Al", 0.9957, 0.1423, 0.7898], ["O", 0.1967, 0.9436, 0.5463], ["O", 0.2633, 0.3383, 0.9012], ["O", 0.2014, 0.7979, 0.6258], ["O", 0.4002, 0.0777, 0.7617], ["O", 0.9704, 0.9376, 0.8611], ["O", 0.7049, 0.4738, 0.952], ["La", 0.8947, 0.4045, 0.8254], ["La", 0.2068, 0.6018, 0.8081], ["O", 0.2402, 0.5248, 0.9565], ["La", 0.6769, 0.8516, 0.7098], ["O", 0.655, 0.9316, 0.5474], ["Al", 0.2357, 0.0929, 0.5328], ["La", 0.7573, 0.3253, 0.606], ["O", 0.7537, 0.6436, 0.6988], ["La", 0.9632, 0.7314, 0.8837], ["O", 0.1498, 0.1197, 0.7929], ["La", 0.1438, 0.9173, 0.8172], ["O", 0.5248, 0.8, 0.7551], ["O", 0.9081, 0.9255, 0.5921], ["La", 0.6618, 0.2037, 0.8254], ["O", 0.7712, 0.2651, 0.8872], ["O", 0.3884, 0.0901, 0.9159], ["O", 0.3706, 0.3589, 0.4665], ["O", 0.5176, 0.5452, 0.4926], ["O", 0.0445, 0.7473, 0.8069], ["O", 0.9322, 0.4245, 0.9742], ["O", 0.7031, 0.7212, 0.4818], ["O", 0.3827, 0.1266, 0.5466], ["O", 0.0883, 0.5729, 0.5779], ["O", 0.7712, 0.761, 0.8535], ["O", 0.8754, 0.1406, 0.8246], ["O", 0.479, 0.9625, 0.4814], ["La", 0.2574, 0.213, 0.9543], ["La", 0.731, 0.0151, 0.6194], ["La", 0.954, 0.1265, 0.8946], ["O", 0.8447, 0.6591, 0.5524], ["La", 0.8414, 0.865, 0.5301], ["O", 0.2939, 0.0338, 0.6435], ["O", 0.0445, 0.3093, 0.8607], ["Al", 0.9575, 0.9397, 0.7133], ["O", 0.5976, 0.8364, 0.9386], ["O", 0.4749, 0.6449, 0.9449], ["O", 0.9799, 0.2761, 0.7654], ["O", 0.1106, 0.6275, 0.4628], ["La", 0.673, 0.6586, 0.9025], ["La", 0.2416, 0.1152, 0.7155], ["O", 0.6432, 0.4901, 0.5758], ["O", 0.0596, 0.0507, 0.6862], ["O", 0.5277, 0.4001, 0.7314], ["O", 0.8318, 0.9972, 0.6842], ["La", 0.8166, 0.9226, 0.8101], ["La", 0.9248, 0.2078, 0.6942], ["La", 0.4776, 0.9455, 0.8028], ["Al", 0.9373, 0.55, 0.5739], ["La", 0.2717, 0.715, 0.9226], ["Al", 0.6845, 0.3612, 0.9154], ["La", 0.5861, 0.0392, 0.9237], ["O", 0.3801, 0.5565, 0.8526], ["O", 0.0819, 0.7339, 0.9524], ["O", 0.2045, 0.999, 0.9567], ["Al", 0.2649, 0.003, 0.9048], ["O", 0.7338, 0.2886, 0.4913], ["O", 0.3857, 0.2347, 0.6885], ["O", 0.3742, 0.5911, 0.7569], ["O", 0.9093, 0.5307, 0.8783], ["Al", 0.0754, 0.3907, 0.7467], ["O", 0.0565, 0.8197, 0.7006], ["O", 0.8364, 0.6622, 0.9465], ["O", 0.5521, 0.0059, 0.6747], ["O", 0.0513, 0.2378, 0.954], ["O", 0.7258, 0.2718, 0.6805], ["Al", 0.3824, 0.7419, 0.7464], ["La", 0.0747, 0.4439, 0.6444], ["La", 0.4418, 0.5271, 0.5875], ["O", 0.3236, 0.7838, 0.6978], ["O", 0.6156, 0.0226, 0.8557], ["La", 0.071, 0.4482, 0.9135], ["O", 0.3917, 0.3712, 0.9859], ["La", 0.7426, 0.506, 0.5077], ["O", 0.5699, 0.2762, 0.9428], ["O", 0.1453, 0.6182, 0.8784], ["O", 0.1361, 0.1628, 0.5685], ["O", 0.167, 0.0993, 0.8812], ["La", 0.9593, 0.6561, 0.7329], ["O", 0.1452, 0.3148, 0.7022], ["O", 0.6146, 0.455, 0.878], ["O", 0.6499, 0.8323, 0.6345], ["O", 0.3187, 0.4108, 0.6276], ["O", 0.1481, 0.5993, 0.69], ["O", 0.867, 0.8671, 0.4523], ["La", 0.5859, 0.1226, 0.5291], ["O", 0.7796, 0.0665, 0.9488], ["La", 0.5046, 0.7791, 0.5086], ["O", 0.2808, 0.8761, 0.8761], ["La", 0.5582, 0.1634, 0.7169], ["O", 0.9691, 0.0127, 0.7625], ["La", 0.7237, 0.4479, 0.7175], ["O", 0.8855, 0.527, 0.6255], ["O", 0.8013, 0.1604, 0.5648], ["La", 0.3422, 0.439, 0.7033], ["La", 0.1973, 0.7423, 0.5534], ["O", 0.959, 0.0388, 0.4942], ["O", 0.8531, 0.8318, 0.7443], ["O", 0.9271, 0.4509, 0.4743], ["O", 0.2216, 0.3941, 0.7751], ["Al", 0.1798, 0.748, 0.6774], ["La", 0.3751, 0.2044, 0.6149], ["O", 0.1999, 0.172, 0.4852], ["La", 0.4266, 0.4535, 0.9105], ["O", 0.9524, 0.2725, 0.6309], ["La", 0.9625, 0.229, 0.5301], ["O", 0.6224, 0.1211, 0.4514], ["O", 0.5781, 0.1941, 0.5986], ["La", 0.4204, 0.8576, 0.6377], ["O", 0.7132, 0.3877, 0.788], ["O", 0.0258, 0.5107, 0.7813], ["O", 0.6537, 0.0365, 0.7713], ["O", 0.8852, 0.4127, 0.5538], ["O", 0.4682, 0.2922, 0.8276], ["O", 0.9485, 0.441, 0.7093], ["La", 0.2488, 0.258, 0.8331], ["O", 0.3006, 0.8086, 0.7869], ["La", 0.097, 0.9973, 0.6143], ["La", 0.714, 0.6474, 0.6242], ["La", 0.5108, 0.4731, 0.802], ["O", 0.919, 0.8957, 0.9775]]}, "structure_after_r2scan": {"lattice_angstrom": [[11.361, 0.0, 0.0], [0.0, 11.361, 0.0], [0.0, 0.0, 32.394]], "sites_fractional": [["Ge", 0.9619, 0.995, 0.4426], ["Ge", 0.2629, 0.2507, 0.444], ["Ge", 0.0107, 0.5184, 0.4382], ["Ge", 0.2213, 0.7227, 0.4407], ["Ge", 0.5143, 0.014, 0.4308], ["Ge", 0.7172, 0.2395, 0.4386], ["Ge", 0.4582, 0.476, 0.4434], ["Ge", 0.7584, 0.7667, 0.4311], ["Ge", 0.1261, 0.372, 0.3994], ["Ge", 0.3699, 0.1281, 0.3937], ["Ge", 0.1192, 0.8826, 0.4021], ["Ge", 0.3595, 0.6162, 0.3958], ["Ge", 0.6104, 0.3813, 0.3967], ["Ge", 0.8655, 0.1326, 0.3958], ["Ge", 0.6224, 0.8756, 0.3888], ["Ge", 0.8762, 0.6242, 0.3925], ["Ge", 0.0004, 0.2512, 0.3526], ["Ge", 0.2453, 0.9971, 0.3525], ["Ge", 0.0026, 0.7565, 0.352], ["Ge", 0.244, 0.4919, 0.3504], ["Ge", 0.4978, 0.2512, 0.3504], ["Ge", 0.7515, 0.0035, 0.349], ["Ge", 0.4923, 0.742, 0.3511], ["Ge", 0.7458, 0.498, 0.3514], ["Ge", 0.125, 0.125, 0.3069], ["Ge", 0.375, 0.375, 0.3069], ["Ge", 0.125, 0.625, 0.3069], ["Ge", 0.375, 0.875, 0.3069], ["Ge", 0.625, 0.125, 0.3069], ["Ge", 0.875, 0.375, 0.3069], ["Ge", 0.625, 0.625, 0.3069], ["Ge", 0.875, 0.875, 0.3069], ["Ge", 0.0, 0.0, 0.263], ["Ge", 0.25, 0.25, 0.263], ["Ge", 0.0, 0.5, 0.263], ["Ge", 0.25, 0.75, 0.263], ["Ge", 0.5, 0.0, 0.263], ["Ge", 0.75, 0.25, 0.263], ["Ge", 0.5, 0.5, 0.263], ["Ge", 0.75, 0.75, 0.263], ["Ge", 0.125, 0.375, 0.2192], ["Ge", 0.375, 0.125, 0.2192], ["Ge", 0.125, 0.875, 0.2192], ["Ge", 0.375, 0.625, 0.2192], ["Ge", 0.625, 0.375, 0.2192], ["Ge", 0.875, 0.125, 0.2192], ["Ge", 0.625, 0.875, 0.2192], ["Ge", 0.875, 0.625, 0.2192], ["Ge", 0.0, 0.25, 0.1754], ["Ge", 0.25, 0.0, 0.1754], ["Ge", 0.0, 0.75, 0.1754], ["Ge", 0.25, 0.5, 0.1754], ["Ge", 0.5, 0.25, 0.1754], ["Ge", 0.75, 0.0, 0.1754], ["Ge", 0.5, 0.75, 0.1754], ["Ge", 0.75, 0.5, 0.1754], ["Ge", 0.125, 0.125, 0.1315], ["Ge", 0.375, 0.375, 0.1315], ["Ge", 0.125, 0.625, 0.1315], ["Ge", 0.375, 0.875, 0.1315], ["Ge", 0.625, 0.125, 0.1315], ["Ge", 0.875, 0.375, 0.1315], ["Ge", 0.625, 0.625, 0.1315], ["Ge", 0.875, 0.875, 0.1315], ["Ge", 0.0027, 0.0033, 0.0872], ["Ge", 0.2566, 0.2413, 0.0861], ["Ge", 0.0025, 0.5008, 0.0886], ["Ge", 0.2552, 0.744, 0.088], ["Ge", 0.5083, 0.9937, 0.0844], ["Ge", 0.7457, 0.2529, 0.0874], ["Ge", 0.503, 0.5002, 0.0873], ["Ge", 0.7485, 0.7515, 0.0861], ["Ge", 0.1302, 0.3751, 0.0462], ["Ge", 0.3875, 0.1189, 0.0377], ["Ge", 0.1239, 0.8654, 0.0463], ["Ge", 0.3948, 0.6372, 0.0419], ["Ge", 0.6468, 0.3988, 0.0423], ["Ge", 0.8739, 0.1308, 0.0439], ["Ge", 0.6304, 0.8687, 0.0354], ["Ge", 0.8832, 0.6311, 0.045], ["Ge", 0.9775, 0.2845, 0.0027], ["Ge", 0.2664, 0.9569, 0.0011], ["Ge", 0.9879, 0.7686, 0.9972], ["Ge", 0.2734, 0.4911, 0.0068], ["Ge", 0.504, 0.2861, 0.0005], ["Ge", 0.7885, 0.9853, 0.9965], ["Ge", 0.4946, 0.7632, 0.98], ["Ge", 0.7899, 0.5209, 0.9893], ["O", 0.3912, 0.7224, 0.5723], ["O", 0.5225, 0.5443, 0.648], ["O", 0.2978, 0.7494, 0.487], ["O", 0.3564, 0.8489, 0.9744], ["Al", 0.9583, 0.1534, 0.7874], ["O", 0.1552, 0.9366, 0.5437], ["O", 0.2327, 0.3447, 0.9001], ["O", 0.1735, 0.806, 0.6228], ["O", 0.3613, 0.0904, 0.7616], ["O", 0.9396, 0.9534, 0.861], ["O", 0.6877, 0.459, 0.9531], ["La", 0.8642, 0.4269, 0.8225], ["La", 0.1728, 0.6138, 0.8072], ["O", 0.2191, 0.5262, 0.9572], ["La", 0.6478, 0.8591, 0.7104], ["O", 0.6308, 0.9304, 0.5485], ["Al", 0.2108, 0.0816, 0.5323], ["La", 0.7158, 0.3377, 0.6034], ["O", 0.7223, 0.6555, 0.6951], ["La", 0.9441, 0.7462, 0.8831], ["O", 0.112, 0.135, 0.792], ["La", 0.1171, 0.9339, 0.8167], ["O", 0.4917, 0.8033, 0.7537], ["O", 0.8737, 0.9277, 0.5928], ["La", 0.6311, 0.2165, 0.8254], ["O", 0.7295, 0.2453, 0.8894], ["O", 0.3709, 0.0859, 0.9143], ["O", 0.371, 0.3548, 0.4644], ["O", 0.5135, 0.548, 0.4872], ["O", 0.023, 0.7598, 0.8158], ["O", 0.909, 0.4135, 0.9794], ["O", 0.6913, 0.7301, 0.4791], ["O", 0.3586, 0.092, 0.5509], ["O", 0.0681, 0.5764, 0.5746], ["O", 0.7482, 0.7713, 0.8567], ["O", 0.8388, 0.1515, 0.8223], ["O", 0.4701, 0.9574, 0.4786], ["La", 0.2398, 0.2151, 0.9511], ["La", 0.7011, 0.0164, 0.6191], ["La", 0.9248, 0.137, 0.8933], ["O", 0.8306, 0.671, 0.5477], ["La", 0.8229, 0.874, 0.5285], ["O", 0.2546, 0.042, 0.6449], ["O", 0.0036, 0.3223, 0.8619], ["Al", 0.927, 0.9461, 0.7126], ["O", 0.5808, 0.8344, 0.9402], ["O", 0.4576, 0.6413, 0.9444], ["O", 0.9438, 0.2882, 0.7634], ["O", 0.107, 0.6286, 0.4615], ["La", 0.6688, 0.6454, 0.9056], ["La", 0.2022, 0.1299, 0.7149], ["O", 0.6272, 0.5116, 0.5685], ["O", 0.023, 0.0612, 0.6857], ["O", 0.4868, 0.395, 0.7337], ["O", 0.7989, 0.0012, 0.6833], ["La", 0.7852, 0.9283, 0.8107], ["La", 0.8868, 0.2211, 0.6914], ["La", 0.4472, 0.9544, 0.8001], ["Al", 0.9162, 0.563, 0.572], ["La", 0.2536, 0.7118, 0.9198], ["Al", 0.6548, 0.3496, 0.9179], ["La", 0.5716, 0.0346, 0.9207], ["O", 0.3557, 0.5739, 0.8542], ["O", 0.0604, 0.7289, 0.9514], ["O", 0.1868, 0.0014, 0.956], ["Al", 0.2436, 0.0042, 0.9036], ["O", 0.736, 0.2916, 0.4892], ["O", 0.3493, 0.2436, 0.6857], ["O", 0.3418, 0.5981, 0.7552], ["O", 0.8702, 0.5455, 0.8795], ["Al", 0.0393, 0.4022, 0.7441], ["O", 0.028, 0.8288, 0.6955], ["O", 0.8081, 0.6506, 0.9576], ["O", 0.5161, 0.0318, 0.6647], ["O", 0.033, 0.2362, 0.9539], ["O", 0.687, 0.2805, 0.6773], ["Al", 0.3492, 0.7487, 0.7441], ["La", 0.0494, 0.4454, 0.6393], ["La", 0.4287, 0.516, 0.5891], ["O", 0.298, 0.7851, 0.6938], ["O", 0.5921, 0.0265, 0.8515], ["La", 0.0379, 0.4566, 0.9156], ["O", 0.3714, 0.3716, 0.9859], ["La", 0.7312, 0.5142, 0.5039], ["O", 0.5428, 0.2652, 0.9461], ["O", 0.118, 0.6126, 0.8784], ["O", 0.1192, 0.1623, 0.568], ["O", 0.1486, 0.1033, 0.8795], ["La", 0.9223, 0.6548, 0.72], ["O", 0.1148, 0.3277, 0.7009], ["O", 0.5933, 0.4471, 0.8799], ["O", 0.6058, 0.8331, 0.6378], ["O", 0.2784, 0.4176, 0.6248], ["O", 0.1193, 0.6052, 0.6846], ["O", 0.869, 0.8657, 0.4514], ["La", 0.5569, 0.122, 0.5291], ["O", 0.7614, 0.0608, 0.9501], ["La", 0.4947, 0.7769, 0.5097], ["O", 0.2499, 0.8757, 0.8752], ["La", 0.5207, 0.1717, 0.7149], ["O", 0.9375, 0.0193, 0.762], ["La", 0.6658, 0.462, 0.7106], ["O", 0.8675, 0.5551, 0.6244], ["O", 0.7594, 0.1649, 0.5646], ["La", 0.31, 0.4464, 0.7009], ["La", 0.1826, 0.7372, 0.5523], ["O", 0.9432, 0.0487, 0.4933], ["O", 0.828, 0.8349, 0.7427], ["O", 0.9262, 0.4539, 0.4762], ["O", 0.1805, 0.4052, 0.7757], ["Al", 0.1526, 0.7543, 0.6739], ["La", 0.3344, 0.2106, 0.6124], ["O", 0.2015, 0.1664, 0.4843], ["La", 0.4024, 0.4551, 0.9078], ["O", 0.9186, 0.2769, 0.6267], ["La", 0.9307, 0.2353, 0.5332], ["O", 0.6171, 0.1205, 0.4527], ["O", 0.5315, 0.2407, 0.5899], ["La", 0.387, 0.8837, 0.6349], ["O", 0.6794, 0.4092, 0.7869], ["O", 0.9886, 0.5298, 0.7756], ["O", 0.6152, 0.0348, 0.766], ["O", 0.8615, 0.4232, 0.5547], ["O", 0.4332, 0.3087, 0.8297], ["O", 0.9143, 0.4441, 0.7042], ["La", 0.218, 0.269, 0.8313], ["O", 0.2638, 0.8179, 0.7827], ["La", 0.0652, 0.9959, 0.6145], ["La", 0.6905, 0.6591, 0.6206], ["La", 0.4788, 0.4848, 0.8011], ["O", 0.9024, 0.8897, 0.9788]]}, "definitions": "The barrier for holes is the channel's valence edge less the insulator's, and that for electrons is the insulator's conduction edge less the channel's. By our own rule, the glass's valence edge passes over one filled level for every 20 anions, which in oxides usually puts it 0.2 to 0.7 eV under the highest, and with nitrogen can put it further. Its conduction edge passes over up to as many empty levels that are spread over fewer than ten atoms.", "run_times": ["r²SCAN and HSE06 on the channel's crystal in our DFT code (8 atoms): 44 s on 16 vCPUs (Intel Xeon).", "melt, quench and vibrations of the glass with PET-MAD, 6 runs (100 atoms): 1,351 to 2,062 s each on 4 vCPUs (AMD EPYC).", "r²SCAN relaxation of the glass in our DFT code, 6 runs (100 atoms): 191 to 629 s each on 16 vCPUs (AMD EPYC, Intel Xeon).", "levels of the glass in our DFT code, once with HSE06 and twice with dielectric-dependent PBE0, 6 runs (100 atoms): 270 to 634 s each on 16 vCPUs (AMD EPYC, Intel Xeon).", "melt and quench of the insulator on the channel with PET-MAD, 10 runs (219 atoms): 540 to 3,823 s each on 16 vCPUs (AMD EPYC, Intel Xeon).", "r²SCAN relaxation of the stack in our DFT code, 10 runs (219 atoms): 347 to 895 s each on 16 vCPUs (AMD EPYC, Intel Xeon)."]}